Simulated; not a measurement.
{"formula": "LaCeH2Cl4", "space_group": "P-6m2", "property": "band gap", "method": {"name": "HSE06, without phonons or spin–orbit coupling", "program": "dft", "known_error": "We have no test on such magnets, and in our tests on 44 magnetic insulators of 3d metals HSE06 missed the measured gap by 0.7 eV on average."}, "notes": ["Whether the gap is direct is judged in the zone of the magnetic cell, which is 4 times as large as the crystal's primitive cell and folds its bands.", "The remaining notes are on the crystal's structure and ground state.", "r²SCAN leaves the 4f electron of trivalent Ce at the Fermi level, which can make an insulator a metal. A partly filled 4f shell has several states in r²SCAN, and a calculation can end in one that is up to 0.1 eV per atom above the lowest.", "r²SCAN+rVV10 can choose the wrong magnetic order, or give one to a crystal that really has none."], "caution": "The crystal's structure or ground state is in some doubt; see the notes after the results.", "values": {"band_gap_eV": 4.34, "gap_type": "direct", "least_direct_gap_eV": 4.34}, "structure": {"cell": {"a": 4.001, "c": 12.846}, "sites": [["La", "1a", 0, 0, 0], ["Ce", "1b", 0, 0, 0.5], ["H", "1c", "1/3", "2/3", 0], ["H", "1f", "2/3", "1/3", 0.5], ["Cl", "2h", "1/3", "2/3", 0.3631], ["Cl", "2i", "2/3", "1/3", 0.1393]], "relaxed_in": "r²SCAN+rVV10", "starting_structure": "a calculated one from the Open Quantum Materials Database"}, "ground_state": {"method": "r²SCAN+rVV10", "program": "dft", "energy_above_hull_meV_per_atom": 1, "band_gap_eV": 0.96, "magnetic_order": "antiferromagnetic", "kind_of_order_is_decided_in_this_method": false}, "notes_on_the_results": {"notes": ["The remaining notes are on the crystal's structure and ground state.", "The magnetic order is undecided, since the states that were compared may fill their orbitals differently."]}, "run_times": {"this_property": ["HSE06 single point with band energies (32 atoms, 15 k-points, bands at 5 k-points, spin-polarised): 13 min on 32 vCPUs (AMD EPYC)."]}}